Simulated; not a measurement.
{"material": "amorphous Ge₂₁S₇₉", "family": "infrared chalcogenide glasses", "design": {"base": "S", "second": "Ge", "second_percent": 21, "third": null, "third_percent": 0, "fourth": null, "fourth_percent": 0}, "nominal_atomic_percent": {"Ge": 21.0, "S": 79.0}, "method": "One cell of this glass, which learned potentials quenched from the melt and DFT then relaxed. One cell's values scatter about the glass's. The melts were cooled under a load, which was chosen to bring six trial glasses near their measured densities. So fast a quench leaves more disorder than a real glass has, and the composition may really crystallise or unmix. VASP then calculated the cells in r²SCAN+rVV10 at one k-point, without spin. A learned potential proposes how the ions follow a strain or a field, and directions in which it slides are pinned. That can leave one cell's modulus a fifth too high. The moduli are Voigt's averages, an upper bound. Neighbours are counted within 0.4 Å of the sum of their covalent radii but not across four-membered rings, and their means are over the atoms. The mean bond length averages each kind of bond's median. The formation energy is from the elements' crystals and molecules, with no correction. The electrons' responses are plain r²SCAN's. The spectrum is of independent electrons on a finer mesh, with the empty bands raised by HSE06's shift. Tauc's line is fitted where α is 100,000 to 400,000 per cm. The index is at 1550 nm, from that spectrum alone. The index leaves out the defects' absorption, below the Tauc gap or under 0.25 eV in r²SCAN. A nearly gapless cell's index can be a fifth from the others'.", "check_against_measurements": {"summary": "Against measurements on chalcogenide films and glasses, this method's mean error, and its root-mean-square error in a change, were: density 3% low and 4% (32 cases, and 1 with no value); Young's modulus 14% low and 20% (32 cases); index 7% high and 11% (18 cases); dielectric constant κ 4% high and 24% (8 cases, and 2 with no value); Tauc gap 22% low and 29% (27 cases). Over amorphous materials of all sorts, they were 1% high and 2% for 50 bond lengths, and 1% high and 13% for 53 coordination numbers. Between like materials the Tauc gap did no better than predicting no change. There were too few cases to judge dielectric constant κ. No formation energy or thermal conductivity was compared.", "properties": {"density": {"bar": "met", "least_change_taken_as_resolved": "10%"}, "Young's modulus": {"bar": "missed, with an error in a change of 20%, against a bar of 13% and 44% for predicting no change", "least_change_taken_as_resolved": "22%"}, "refractive index": {"bar": "missed, with an error in a change of 11%, against a bar of 3.5% and 22% for predicting no change", "least_change_taken_as_resolved": "13%"}, "mean bond length": {"bar": "missed, with an error in a change of 2.7% among films, against a bar of 2% and 22% for predicting no change", "least_change_taken_as_resolved": "4%"}, "mean coordination number": {"bar": "missed, with an error in a change of 13% (15% among films), against a bar of 10% and 69% for predicting no change", "least_change_taken_as_resolved": "17%"}}, "failed": {"Tauc gap, between like materials": "an error in a change of 29%, against a bar of 9% and 24% for predicting no change"}}, "atoms_in_the_cell": {"Ge": 21, "S": 79}, "density_g_per_cm3": 2.463, "youngs_modulus_gpa": 10.152, "mean_coordination": 2.42, "mean_bond_length_angstrom": 2.184, "formation_energy_ev_per_atom": -0.154, "static_dielectric_constant": 5.342, "refractive_index": 2.058, "bulk_modulus_gpa": 9.545, "shear_modulus_gpa": 3.837, "electronic_dielectric_constant": 4.309, "hse06_gap_between_levels_at_gamma_ev": 2.979, "failures": [], "structure_from_the_learned_potential": {"cubic_cell_side_angstrom": 13.936, "positions_angstrom": {"Ge": [[2.724, 6.241, 9.211], [0.833, 5.536, 1.662], [3.687, 0.667, 12.435], [7.933, 13.187, 9.79], [8.62, 2.612, 9.999], [5.436, 1.597, 6.066], [9.725, 3.099, 3.148], [2.461, 8.656, 7.595], [12.999, 3.706, 3.809], [13.132, 9.942, 7.898], [4.973, 7.571, 5.317], [10.585, 9.542, 5.766], [3.911, 8.466, 0.529], [7.56, 8.734, 4.87], [9.62, 4.7, 11.822], [0.319, 0.458, 11.856], [4.576, 4.304, 6.668], [2.975, 0.044, 9.76], [2.85, 5.778, 12.609], [7.935, 11.013, 7.229], [12.874, 2.881, 9.647]], "S": [[12.608, 8.729, 6.083], [7.763, 4.05, 3.66], [10.414, 11.245, 10.896], [8.039, 4.76, 10.225], [3.4, 2.04, 10.67], [3.63, 8.275, 9.447], [5.799, 7.224, 0.469], [6.351, 2.708, 3.018], [0.731, 11.173, 3.261], [13.192, 9.674, 12.686], [6.368, 0.981, 4.125], [2.844, 13.414, 4.178], [6.773, 12.437, 1.063], [10.106, 1.132, 4.232], [9.861, 2.334, 8.124], [2.625, 4.683, 0.617], [4.059, 5.61, 4.952], [4.254, 10.631, 0.017], [6.889, 11.237, 10.217], [5.324, 13.62, 7.285], [4.459, 4.907, 8.777], [11.462, 1.292, 8.82], [12.932, 4.599, 0.785], [10.366, 0.524, 1.18], [9.622, 8.197, 4.276], [1.354, 6.71, 7.512], [3.557, 9.227, 5.748], [3.322, 13.426, 7.618], [8.627, 13.083, 7.661], [6.087, 10.668, 8.432], [2.644, 7.964, 12.732], [13.773, 0.33, 3.512], [4.1, 12.761, 11.253], [8.822, 5.336, 13.856], [5.152, 1.265, 0.092], [11.028, 4.769, 3.816], [9.935, 2.487, 11.782], [9.246, 13.875, 2.782], [7.331, 10.943, 5.099], [9.409, 9.73, 11.741], [1.786, 0.939, 3.187], [12.468, 8.682, 9.619], [11.588, 5.691, 11.381], [2.673, 11.789, 2.928], [5.919, 6.963, 12.388], [13.194, 2.778, 1.742], [3.426, 2.532, 5.982], [5.981, 8.197, 3.403], [11.937, 4.951, 9.51], [10.043, 6.741, 0.753], [0.784, 7.78, 1.652], [0.204, 1.801, 6.675], [0.839, 5.027, 3.855], [6.597, 3.341, 6.837], [0.056, 8.853, 10.97], [1.772, 0.494, 13.545], [0.724, 3.033, 8.229], [12.118, 11.948, 7.927], [6.78, 7.566, 6.612], [8.938, 8.53, 0.751], [6.828, 0.128, 13.728], [9.663, 2.455, 0.974], [12.546, 2.702, 5.779], [6.304, 10.828, 13.835], [0.798, 13.491, 9.885], [1.51, 5.341, 10.87], [13.504, 2.548, 11.757], [9.505, 13.036, 11.388], [6.894, 1.198, 10.165], [10.014, 9.939, 13.776], [12.359, 12.349, 5.946], [9.438, 9.423, 7.693], [2.644, 8.159, 2.409], [12.689, 13.039, 12.705], [1.313, 10.542, 7.83], [10.641, 11.673, 5.029], [4.953, 5.189, 12.03], [13.552, 12.613, 2.298], [0.06, 11.465, 13.176]]}}, "structure_relaxed_by_dft": {"cubic_cell_side_angstrom": 13.985, "positions_angstrom": {"Ge": [[2.796, 6.249, 9.226], [0.805, 5.435, 1.607], [3.743, 0.66, 12.48], [8.048, 13.329, 9.812], [8.734, 2.699, 9.938], [5.455, 1.65, 5.96], [9.7, 3.026, 3.071], [2.56, 8.734, 7.692], [13.042, 3.568, 3.77], [13.235, 9.983, 8.079], [5.079, 7.701, 5.421], [10.76, 9.653, 5.826], [3.863, 8.497, 0.692], [7.708, 8.825, 4.93], [9.682, 4.737, 11.853], [0.363, 0.583, 11.867], [4.609, 4.353, 6.631], [3.034, 0.181, 9.766], [2.896, 5.918, 12.632], [8.088, 11.111, 7.287], [12.962, 2.971, 9.68]], "S": [[12.776, 8.829, 6.195], [7.761, 4.066, 3.52], [10.425, 11.29, 11.001], [8.144, 4.849, 10.208], [3.521, 2.121, 10.773], [3.842, 8.216, 9.448], [5.796, 7.304, 0.573], [6.321, 2.744, 2.901], [0.068, 10.982, 3.094], [13.342, 9.809, 12.779], [6.327, 1.007, 4.002], [2.095, 12.996, 4.597], [7.041, 12.25, 0.565], [9.977, 1.078, 4.215], [10.016, 2.394, 8.086], [2.668, 4.739, 0.542], [4.068, 5.781, 5.023], [4.199, 10.722, 0.652], [6.959, 11.41, 10.255], [5.346, 13.745, 7.217], [4.421, 4.781, 8.785], [11.586, 1.347, 8.852], [12.95, 4.467, 0.756], [10.379, 0.413, 1.172], [9.779, 8.314, 4.315], [1.422, 6.807, 7.551], [3.667, 9.373, 5.869], [3.353, 13.622, 7.617], [8.792, 13.182, 7.705], [6.213, 10.79, 8.46], [2.71, 8.118, 12.821], [13.292, 0.086, 3.418], [4.082, 12.834, 11.225], [8.843, 5.304, 13.886], [5.278, 1.078, 0.071], [11.058, 4.638, 3.82], [10.039, 2.526, 11.731], [9.249, 13.797, 2.743], [7.505, 11.047, 5.148], [9.336, 9.916, 11.961], [1.305, 0.587, 3.515], [12.516, 8.675, 9.758], [11.678, 5.722, 11.467], [2.068, 11.456, 3.242], [5.938, 7.123, 12.533], [13.18, 2.64, 1.698], [3.46, 2.612, 5.831], [6.079, 8.311, 3.498], [12.014, 5.039, 9.574], [10.066, 6.673, 0.782], [0.657, 7.682, 1.604], [0.349, 1.842, 6.744], [0.876, 4.865, 3.788], [6.634, 3.398, 6.742], [0.045, 8.795, 11.123], [1.809, 0.569, 13.581], [0.707, 3.241, 8.189], [12.229, 11.986, 8.152], [6.916, 7.659, 6.684], [9.001, 8.495, 0.798], [6.906, 13.969, 13.438], [9.653, 2.33, 0.916], [12.686, 2.441, 5.715], [5.985, 10.81, 13.569], [0.831, 13.759, 9.847], [1.541, 5.455, 10.909], [13.594, 2.671, 11.805], [9.643, 13.174, 11.4], [6.986, 1.307, 10.072], [10.118, 9.916, 13.954], [12.556, 12.434, 6.183], [9.589, 9.507, 7.742], [2.458, 8.122, 2.463], [12.805, 13.136, 12.624], [1.388, 10.58, 8.1], [10.863, 11.811, 5.17], [5.014, 5.347, 12.07], [13.279, 12.551, 2.013], [0.217, 11.612, 13.059]]}}, "run_times": ["melt and quench on a learned NEP in LAMMPS, and an anneal on PET-MAD-S 1.6, 6 runs (100 atoms): 1,115 to 1,192 s each on 4 vCPUs (AMD EPYC).", "r²SCAN+rVV10 relaxation in VASP, 6 runs (100 atoms): 334 to 963 s each on 16 vCPUs (AMD EPYC, Intel Xeon).", "r²SCAN response to a field in VASP, 4 runs (100 atoms): 1,026 to 2,479 s each on 16 vCPUs (AMD EPYC, Intel Xeon).", "r²SCAN+rVV10 force constants in VASP, 4 runs (100 atoms): 378 to 603 s each on 16 vCPUs (AMD EPYC, Intel Xeon).", "r²SCAN+rVV10 elastic constants in VASP, with no result: 772 s on 16 vCPUs (Intel Xeon).", "HSE06 levels in VASP, 4 runs (100 atoms): 124 to 164 s each on 16 vCPUs (AMD EPYC, Intel Xeon).", "r²SCAN optical spectrum in VASP, 4 runs (100 atoms): 409 to 645 s each on 16 vCPUs (AMD EPYC, Intel Xeon).", "r²SCAN+rVV10 elastic constants in VASP, 5 runs (100 atoms): 797 to 1,069 s each on 16 vCPUs (AMD EPYC, Intel Xeon)."]}